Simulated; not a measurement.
{"formula": "GeSb4Se4", "space_group": "P-3m1", "property": "relaxed structure and formation energy", "method": {"name": "r²SCAN+rVV10", "program": "dft", "known_error": "On layered crystals in our tests, it missed measured formation enthalpies by 0.08 eV per atom and volumes by 1.9% on average. Its competing phases and elements may have used any of our builds. Put on one zero, their energies agreed within 0.13 meV per atom in nine of ten, but about one magnetic run in fifty ended in another state."}, "notes": ["A learned potential took the relaxation's first steps, and DFT finished it. No distortion of lower symmetry was looked for, except any that an order of spins or orbitals brings, so the crystal may be unstable against one.", "The values with spin–orbit coupling rest on a further run, with no atom moved. All the others leave it out.", "The hull is built from a list of measured and predicted phases of these elements, in the same method. Most of those were relaxed by a learned potential and then loosely by DFT, which in a few left the potential's cell as it was.", "A label such as Sb1 counts that element's sites, in the structure's order.", "The formation energy is relative to diamond Ge, rhombohedral Sb and trigonal Se.", "Our list of phases has no other structure of this formula, so none was compared.", "Its two gaps alone don't show whether spin–orbit coupling has inverted the bands."], "caution": "Some of these results are doubtful; see the notes after them.", "values": {"formation_energy_eV_per_atom": -0.179, "energy_above_hull_meV_per_atom": 36, "cohesive_energy_eV_per_atom": 3.07, "band_gap_eV": 0.0, "states_at_fermi_level_per_eV_per_atom": 0.014, "unenhanced_sommerfeld_coefficient_mJ_per_K2_per_mol_of_atoms": 0.03, "density_g_per_cm3": 5.94, "volume_Å3_per_atom": 27.19, "magnetic_order": "none", "formation_energy_with_spin_orbit_eV_per_atom": -0.174, "band_gap_with_spin_orbit_eV": 0.14, "dimensions_of_bonding": 2, "is_polar": false, "nearest_neighbours_Å": {"Sb–Se": 2.8, "Ge–Se": 2.82, "Sb–Sb": 2.85}, "neighbours": {"Ge": "6 Se at 2.82 Å [GeSe₆ octahedron]", "Sb1": "6 Se (3 at 2.80 and 3 at 3.00 Å) [SbSe₆ octahedron, angles 86 to 93°]", "Sb2": "3 Sb at 2.85 Å [trigonal pyramid]", "Se1": "3 Sb at 2.80 Å", "Se2": "3 Ge at 2.82 Å and 3 Sb at 3.00 Å"}, "lowest_mixture_of_other_formulas": [{"formula": "Sb2Se3", "space_group": "Pnma", "share_of_atoms": 0.556, "formation_energy_eV_per_atom": -0.289, "structure_is_from": "the Materials Project"}, {"formula": "GeSe", "space_group": "R-3m", "share_of_atoms": 0.222, "formation_energy_eV_per_atom": -0.242, "structure_is_from": "Alexandria"}, {"formula": "Sb", "share_of_atoms": 0.222}], "energy_above_that_mixture_meV_per_atom": 36}, "structure": {"cell": {"a": 4.074, "c": 17.023}, "sites": [["Ge", "1a", 0, 0, 0], ["Sb", "2d", "1/3", "2/3", 0.2009], ["Sb", "2d", "1/3", "2/3", 0.5474], ["Se", "2c", 0, 0, 0.2906], ["Se", "2d", "1/3", "2/3", 0.9084]], "relaxed_in": "r²SCAN+rVV10", "before_relaxation": {"source": "a calculated one, made by putting other elements into a structure from the Materials Project or the Crystallography Open Database and relaxing it with the learned potential PET-OMat", "space_group": "P-3m1", "cell": {"a": 4.11, "c": 18.375}, "sites": [["Ge", "1a", 0, 0, 0], ["Sb", "2d", "1/3", "2/3", 0.1894], ["Sb", "2d", "1/3", "2/3", 0.5448], ["Se", "2c", 0, 0, 0.2721], ["Se", "2d", "1/3", "2/3", 0.9147]]}}, "notes_on_the_results": {"notes": ["The states at the Fermi level are averaged over about 0.1 eV. The mesh of k-points doesn't resolve so few, so they and the Sommerfeld coefficient are only rough.", "Through its 6 Se, Ge shares edges with 6 Ge and 6 Sb, and corners with 6 Sb. Through its 6 Se, Sb1 shares edges with 3 Ge and 6 Sb, and corners with 3 Ge.", "The strongest bonds, judged by their lengths, form layers, and the shortest contact between those is Sb–Se at 3.62 Å.", "The GeSe in the mixture lies 29 meV per atom below a measured form, which is in space group Pnma (COD 1528768).", "No moments survive from a start with parallel spins.", "It has no gap, as the valence and conduction bands overlap, by at least 0.05 eV.", "Its bands, in r²SCAN+rVV10, touch or overlap only slightly, and that functional can close a real gap."]}, "run_times": {"relaxation_and_ground_state": ["The learned potential PET-MAD, first guess at the structure, which DFT may not use (9 atoms): 10 s on 4 vCPUs (Intel Xeon).", "r²SCAN+rVV10 single point (9 atoms, 36 k-points, spin-polarised): 21 s on 4 vCPUs (Intel Xeon).", "r²SCAN+rVV10 relaxation, 3 runs (9 atoms): from 10 s (225 k-points, 6 steps) to 13 s (441 k-points, 6 steps) on 16 vCPUs (AMD EPYC), summing to 36 s.", "r²SCAN+rVV10 single point with band energies, 4 runs (9 atoms, 144 k-points): from 6 s (bands at 50 k-points) to 19 s (bands at 342 k-points) on 16 vCPUs (AMD EPYC), summing to 40 s.", "r²SCAN+rVV10 single point with band energies (9 atoms, 144 k-points, bands at 33 k-points): 10 s on 4 vCPUs (AMD EPYC).", "r²SCAN+rVV10 single point with density of states (9 atoms, 98 k-points, 784-point k-mesh for the density of states): 7 s on 16 vCPUs (AMD EPYC).", "r²SCAN+rVV10+SOC single point with density of states (9 atoms, 98 k-points, 784-point k-mesh for the density of states): 20 s on 16 vCPUs (AMD EPYC).", "r²SCAN+rVV10+SOC single point with band energies, 2 runs (9 atoms, 98 k-points): 13 s (bands at 12 k-points) and 13 s (with a search for the band edges over many further k-points) on 16 vCPUs (AMD EPYC).", "Together these used 37 vCPU-minutes."]}}